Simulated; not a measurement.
{"formula": "CmSeBr", "space_group": "P2_1/c", "property": "band gap", "method": {"name": "HSE06, without phonons or spin–orbit coupling, but for the values that name the coupling", "program": "dft", "known_error": "We have no test on such magnets, and in our tests on four magnetic dioxides of actinides HSE06 missed the measured gap by 0.3 eV on average."}, "notes": ["That is with the moments along c, and is only an estimate, since a magnet's band edges may be other states in the two methods.", "Coordinates of k are in the reciprocal axes of the conventional cell.", "The remaining notes are on the crystal's structure and ground state.", "Nearly all the compounds of Cm from which the hull is built are copies of like elements' compounds, so a missing competing phase is likelier than usual.", "r²SCAN+rVV10 can choose the wrong magnetic order, or give one to a crystal that really has none."], "values": {"band_gap_eV": 3.07, "gap_type": "indirect", "valence_top_at": "zone-boundary point k = (0, 0.5, 0)", "conduction_bottom_at": "zone-boundary point k = (0.5, 0, 0)", "least_direct_gap_eV": 3.14, "least_direct_gap_at": "zone-boundary point k = (0.5, 0, 0)", "band_gap_with_spin_orbit_eV": 2.86}, "structure": {"cell": {"a": 6.983, "b": 7.169, "c": 7.144, "beta": 99.73}, "sites": [["Cm", "4e", 0.187, 0.0455, 0.2937], ["Se", "4e", 0.0686, 0.7383, 0.5093], ["Br", "4e", 0.4237, 0.1352, 0.6903]], "relaxed_in": "r²SCAN+rVV10", "starting_structure": "a guess, made by putting other elements into another crystal's structure, with its cell estimated from like compounds, by learned potentials and a fit to DFT's volumes"}, "ground_state": {"method": "r²SCAN+rVV10", "program": "dft", "energy_above_hull_meV_per_atom": 16, "band_gap_eV": 2.36, "band_gap_with_spin_orbit_eV": 2.15, "magnetic_order": "antiferromagnetic"}, "notes_on_the_results": {"notes": ["The gap with spin–orbit coupling is HSE06's, less the 0.21 eV that the coupling takes from the gap in r²SCAN+rVV10 on this structure."]}, "run_times": {"this_property": ["HSE06 single point with band energies (12 atoms, 3×3×3 k-mesh, bands at 10 k-points, spin-polarised): 9.9 min on 16 vCPUs (Intel Xeon)."]}}